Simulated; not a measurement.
{"title": "A matched pair for the selective deposition of Ru: Ru(EtCp)(NC₄H₄), with no inhibitor, on W(110) and on SiO₂", "precursor": "Ru(EtCp)(NC₄H₄) [(ethylcyclopentadienyl)(pyrrolyl)ruthenium]", "co-reactant": "H₂ [hydrogen]", "series": ["Selective deposition: Ru(EtCp)(NC₄H₄) [(ethylcyclopentadienyl)(pyrrolyl)ruthenium], with no inhibitor, on two surfaces. The first is each member in turn, and the second is amorphous SiO₂ with 4.1 OH per nm²", "Selective deposition: each precursor, with no inhibitor, on two surfaces. The first is bare W(110), and the second is amorphous SiO₂ with 4.1 OH per nm²"], "method": "Plane-wave PAW DFT, on periodic slabs. Learned potentials quenched any glass and proposed the poses and paths, and r²SCAN+rVV10 refined the lowest, so it gives the structures, bond lengths and charges. The other functionals' energies are single points on those structures, with hybrids only where the slab has a gap. A lower pose or path may exist, and only a few sorts of first reaction were searched.", "known_errors": "Such calculations failed our test of whether they predict a measured selectivity. A kinetic rule, which we fixed beforehand, turned their energies into a call of growth on one surface, on the other, or with no selectivity. It was right for 22 of 50 published cases (44%), where always saying “no selectivity” is right for 25. Of the 25 selective cases it got 6 and had 3 backwards, and it called 9 of the other 25 selective. Where all the functionals agreed it was right for 19 of 38. On 24 further cases it got 11, as does that same guess. This tests the slabs, the energies and that rule together, and says nothing of any one energy's accuracy. The simpler comparisons of rates that are given here weren't tested themselves, and neither they nor the methods' agreement should be read as a forecast of whether or where a film grows. Each surface is one small, ideal patch, which is taken to stay as it is. A rate is that of the most reactive site that was found, however scarce, so a face with few such sites can seem as reactive as one with many. Steps, grain boundaries, dirt, later reactions, the precursor's decomposition in the gas and the growth of nuclei are left out, so a ratio of first steps' rates isn't a film's selectivity. This method's transition states missed our check against measurements: r²SCAN+rVV10 put 18 of 19, mostly of small molecules on silicon and metals, lower against the gas than experiments do, and was off by 0.38 eV on average (76% of their mean size, or 3.7 decades in a rate at 250 °C), and rev-vdW-DF2 by 0.30 eV (59%). A second check judged r²SCAN+rVV10's mean errors by pass marks that we fixed beforehand. Its measurements are mostly of small molecules, and its desorptions mostly of weakly bound ones, near 200 K. The 55 free-energy barriers to desorption from metals were 22% off, mostly too high, which passes, but is no better than guessing one value for all (rev-vdW-DF2 was 30% off, mostly too low, and misses). Without Au and Ag r²SCAN+rVV10's error is 32%, which would miss. The 31 on bare oxides and graphite were 18% off, which passes (rev-vdW-DF2 was 29% off, and misses). The 20 prefactors of desorption were 1.5 decades off, mostly too high, which only just passes, but is no better than guessing one value for all. The 16 free-energy barriers to a first reaction on metals were 26% off, mostly too low, which misses (rev-vdW-DF2 was 26% off, mostly too low, and misses). The 14 free-energy barriers to a layer's decomposition on metals were 51% off, mostly too high, which misses, and is no better than guessing one value for all (rev-vdW-DF2 was 50% off, and misses). The worst was four times too high, in a perfect layer that left its fragments no free site, and 3 more layers gave no value. The 10 chances that a precursor reacts at a collision were 4.2 decades off, too high in 8, which misses, and is no better than guessing one value for all (rev-vdW-DF2 was 4.0 decades off, too high in 8, and misses). About half of those references are our estimates from the dose that saturates a face, whereas the calculation is for its best site. The 12 chances that H₂ or CH₄ reacts at a collision with a metal were 1.6 decades off, too high in 12, which passes (rev-vdW-DF2 was 1.0 decades off, too high in 10, and passes). The 43 full layers' densities were 27% off, which misses. On metals the outcome was right for 42 of 43 molecules that react on heating, and 18 of 27 that leave whole, which misses. Another 5 of its slowest cases hadn't ended. No rate was checked for a precursor of Mo, Ru or Hf, on a native oxide, or for any precursor on a layer. The SiO₂ slab isn't in its lowest form. The values here count from the slab as it was prepared, unless they say otherwise.", "definitions": "Energies are electronic ones, in eV, with no zero-point term. A binding energy, a top and a reaction energy count from the surface and the molecule apart, and are negative where they lie lower. A reaction's top is its highest saddle, or what stands in for one, and its products may lie higher still. Its barrier is that top above the whole molecule's bound state, as it's given. No barrier was searched between that state and the gas or a path's start, so the desorption barrier is taken as the binding's size. A reaction's values are those of the site where its path was followed, and its product may lie lower at another. A table of the fastest reaction's rates takes each method's own fastest at each temperature. A star marks what is bound to the surface, and ·H a molecule or ligand that has taken up a hydrogen.", "rates": {"about": "Rates are by transition-state theory, from each named method's energies on r²SCAN+rVV10's structures, with a value for each temperature. The spread is the range of the methods' logarithms. rev-vdW-DF2 and optB88-vdW are close kin, so their agreement shows little. Gases are ideal, with their translation, rigid rotation, symmetry number and spin. Calculated vibrations are r²SCAN+rVV10's harmonic ones, of the whole molecule and of the surface's light atoms that it engages. A small imaginary one counts as real, and any under 50 cm⁻¹ is raised to that. Estimated vibrations come from a rule of ours, which turns a gas's rigid motions into soft vibrations and is fitted to calculated ones, so their prefactors are only typical ones. On 919 calculated states, most of them outside that fit, it misses the free energy's thermal part by 12% on average (about 13-fold in a rate at 280 °C), and by far more with bulky ligands, so it's shifted to match a like calculated state where there is one. Where H₂ meets a precursor's fragment, the estimate for a top or an added product is instead the median of the like calculated ones, which misses those by 7% on average. Every site is taken to cover 0.2 nm², to match the calculated one, to ignore its neighbours and to trap each molecule that strikes it while it's empty. Desorption follows from that by detailed balance. “At once” marks a constant over kT/h, about 10¹³ s⁻¹, where this theory fails and no spread is given. A reaction's rate is how fast an unreacted site is converted for good, if that were its only reaction. A product can fall back until its by-product leaves, or until a further step uses it up, which is assumed to take a second. Only the time that a site spends unreacted is counted, so a rate can exceed that step's. An H atom that splits off an arriving molecule on a metal is assumed not to return. The rate includes the wait for a molecule, so it can't exceed the collisions, and methods that all reach that limit may still differ on the barrier. Tunnelling, other conformers and a weakly bound molecule's free gliding are left out, so the spread isn't the whole error. These are single steps on an ideal face, and not rates of growth.", "celsius": [150, 250, 350], "pressures_Pa": {"precursor": 10, "co-reactant": 100}}, "surfaces": {"W(110)": {"is": "bare W(110)", "work_function_eV": {"r²SCAN+rVV10": 4.99}}, "SiO₂": {"is": "amorphous SiO₂ with 4.1 OH per nm²", "note": "This is one patch of 1.5 nm² of one glass, whose sites differ from each other and from other patches'. It has strained small rings, and hollows about 5 Å deep.", "slab's_band_edges_from_the_vacuum_eV": {"r²SCAN+rVV10": {"highest_filled": -8.15, "lowest_empty": -1.93}, "HSE06-D3(BJ)": {"highest_filled": -9.09, "lowest_empty": -1.75}}}}, "precursor_on_the_clean_surfaces": {"W(110)": {"cell": "1.13 nm², 64 atoms before the gas, 3×3 k-points and 510 eV", "doubts": ["Some of these results are doubtful; see the notes after them."], "whole_molecule": {"held_by": "4 bonds between its Ru and the face's W, 1 bond between its N and the face's W and 6 bonds between its C and the face's W", "shortest_distances_Å": {"its Ru to the face's W": 2.59, "its N to the face's W": 2.07, "its C to the face's W": 2.31}, "its_most_stretched_bond": "Ru–C, by 101%", "bader_charge_of_the_bound_molecule_e": -1.49, "binding_energy_eV": {"r²SCAN+rVV10": -5.54, "rev-vdW-DF2": -4.99, "optB88-vdW": -4.86, "spread": "0.68 eV (12%)"}, "vibrations": "calculated", "desorption": {"log10_prefactor_per_second_at_250_C": 18.5, "log10_rate_constant_per_second": {"r²SCAN+rVV10": [-47.8, -35.1, -26.6], "rev-vdW-DF2": [-41.2, -29.8, -22.1], "optB88-vdW": [-39.7, -28.6, -21.0], "spread": [8.1, 6.5, 5.6]}}}, "fastest_reaction_by_r²SCAN+rVV10_at_250_C": {"equation": "Ru(EtCp)(NC₄H₄) → C₁₁H₁₂NRu* + H*, by C–H scission", "doubts": ["Some of these results are doubtful; see the notes after them."], "sort": "scission of one of its C–H bonds", "lengths_at_its_top_Å": {"C–H, parting": 1.45}, "bader_charge_of_the_gas's_atoms_at_its_end_e": -1.91, "vibrations": "calculated and estimated", "log10_prefactor_per_second_at_250_C": 13.0, "notes_on_the_results": {"doubts": ["By r²SCAN+rVV10 at 250 °C its H could return within a second, so its rate holds only if that H is carried off."]}}, "other_reactions": [{"equation": "Ru(EtCp)(NC₄H₄) → Ru(EtCp)* + NC₄H₄*", "doubts": ["Some of these results are doubtful; see the notes after them."], "notes_on_the_results": {"doubts": ["At 250 °C its product mostly falls back.", "One of its bonds parts where no saddle was located, so its saddle is that of another stage.", "Its reaction energy is that of a lower form of the product, to which no way was calculated."]}}], "notes_on_the_results": {"doubts": ["The bound molecule comes within 2.8 Å of its periodic image, so its energy includes that contact.", "The bound molecule has a bond far longer than in the gas (Ru–C, by 101%), so it's only loosely called whole. Its binding, and the barriers that count from it, are those of a molecule that has already opened or partly come apart."]}}, "SiO₂": {"cell": "1.45 nm², 101 atoms before the gas, 1×1 k-points and 540 eV", "whole_molecule": {"held_by": "2 hydrogen bonds between its N and the face's H", "shortest_distances_Å": {"its N to the face's H": 1.61}, "bader_charge_of_the_bound_molecule_e": 0.1, "binding_energy_eV": {"r²SCAN+rVV10": -1.49, "rev-vdW-DF2": -1.44, "optB88-vdW": -1.76, "HSE06-D3(BJ)": -1.63, "ωB97M-V": -1.49, "spread": "0.32 eV (21%)"}, "vibrations": "calculated", "desorption": {"log10_prefactor_per_second_at_250_C": 18.8, "log10_rate_constant_per_second": {"r²SCAN+rVV10": [2.0, 5.2, 7.4], "rev-vdW-DF2": [2.6, 5.7, 7.8], "optB88-vdW": [-1.1, 2.7, 5.3], "HSE06-D3(BJ)": [0.4, 3.9, 6.3], "ωB97M-V": [2.0, 5.3, 7.4], "spread": [3.7, 3.0, 2.5]}}}, "fastest_reaction_by_r²SCAN+rVV10_at_250_C": {"equation": "O–H* + Ru(EtCp)(NC₄H₄) → O–Ru(EtCp)* + pyrrole", "doubts": ["Its rate, and any one energy for its whole equation, let the by-product leave as the product takes its settled form, which has more bonds to the face. No barrier to that was searched for, so the rate is an upper limit."], "sort": "exchange of its NC₄H₄ with the face's O–H", "lengths_at_its_top_Å": {"O–H, parting": 1.65, "H–N, forming": 1.05, "Ru–O, forming": 2.64}, "reaction_energy_with_the_by_product_in_the_gas_eV": {"r²SCAN+rVV10": 0.42, "rev-vdW-DF2": 0.45, "optB88-vdW": 0.11, "HSE06-D3(BJ)": 0.37, "ωB97M-V": 0.42, "spread": "0.34 eV (81%)"}, "vibrations": "calculated", "log10_prefactor_per_second_at_250_C": 12.6, "notes_on_the_results": {"doubts": ["A path with a saddle 0.73 eV lower was passed over, for its poorer product or its other stages."]}}, "other_reactions": [{"equation": "O–H* + Ru(EtCp)(NC₄H₄) → O–Ru(NC₄H₄)* + EtCpH", "doubts": ["Its rate, and any one energy for its whole equation, let the by-product leave as the product takes its settled form, which has more bonds to the face. No barrier to that was searched for, so the rate is an upper limit.", "Some of these results are doubtful; see the notes after them."], "r²SCAN+rVV10": {"reaction_energy_with_the_by_product_in_the_gas_eV": 1.74}, "notes_on_the_results": {"doubts": ["Another proposed path, which might be lower, came to nothing in DFT."]}}]}}, "co_reactant_on_the_clean_surface": {"W(110)": {"cell": "1.13 nm², 64 atoms before the gas, 3×3 k-points and 510 eV", "doubts": ["Some of these results are doubtful; see the notes after them."], "whole_molecule": {"held_by": "2 bonds between its H and the face's W", "shortest_distances_Å": {"its H to the face's W": 1.87}, "its_most_stretched_bond": "H–H, by 21%", "bader_charge_of_the_bound_molecule_e": -0.18, "binding_energy_eV": {"r²SCAN+rVV10": -0.57, "rev-vdW-DF2": -0.42, "optB88-vdW": -0.35, "spread": "0.22 eV (39%)"}, "vibrations": "calculated", "desorption": {"log10_prefactor_per_second_at_250_C": 14.7, "log10_rate_constant_per_second": {"r²SCAN+rVV10": [8.5, 9.7, 10.5], "rev-vdW-DF2": [10.3, 11.1, 11.7], "optB88-vdW": [11.1, 11.8, 12.3], "spread": [2.6, 2.1, 1.8]}}}, "fastest_reaction_by_r²SCAN+rVV10_at_250_C": {"equation": "H₂ → H* + H*", "sort": "scission of its H–H bond", "lengths_at_its_top_Å": {"H–H, parting": 1.04}, "bader_charge_of_the_gas's_atoms_at_its_end_e": -0.98, "barrier_eV": {"r²SCAN+rVV10": 0.03, "rev-vdW-DF2": 0.04, "optB88-vdW": 0.05, "spread": "0.02 eV"}, "top_eV": {"r²SCAN+rVV10": -0.55, "rev-vdW-DF2": -0.38, "optB88-vdW": -0.3, "spread": "0.25 eV (45%)"}, "reaction_energy_eV": {"r²SCAN+rVV10": -1.77, "rev-vdW-DF2": -1.44, "optB88-vdW": -1.34, "spread": "0.43 eV (24%)"}, "vibrations": "calculated"}, "log10_rate_of_the_fastest_reaction_per_site_per_second": {"r²SCAN+rVV10": [6.3, 6.2, 6.2], "rev-vdW-DF2": [6.3, 6.2, 6.1], "optB88-vdW": [6.2, 6.2, 6.1], "spread": [0.1, 0.0, 0.1]}, "notes_on_the_results": {"doubts": ["The bound molecule has a bond far longer than in the gas (H–H, by 21%), so it's only loosely called whole."]}}}, "comparison": {"about": "These are calculated steps on ideal slabs, and no forecast of whether or where a film grows, even where the methods agree. A rule that we built on such steps called 22 of 50 published cases of selective deposition rightly (44%), where always saying “no selectivity” gets 25. What follows comes from the same states as the rates above. The precursor's uptake is how often an empty site gains it for at least a second. Where the bound molecule stays that long, every collision is assumed to count, less any that a calculated saddle before that state turns back. Otherwise it's the collisions times the chance of its likeliest reaction that leaves its central atom there. It has a range where a product can fall back or carry that atom off, or where the whole molecule, if it ignored its neighbours, would fill most sites but leaves within a second, as the further step that uses that state up takes a second or no time. Where r²SCAN+rVV10 has a by-product leave within that second, its calculated exit is the further step, and gives no range.", "log10_of_the_precursor's_uptake_on_W(110)_over_that_on_SiO₂": {"r²SCAN+rVV10": ["0.0 to 5.6", 4.6, 4.0], "rev-vdW-DF2": ["0.0 to 5.9", 4.8, 4.2], "optB88-vdW": [0.0, "0.0 to 1.6", 1.5], "spread": [5.9, 4.8, 2.7]}, "at_250_C": "By r²SCAN+rVV10, on W(110) the precursor binds by 5.5 eV and stays, and is assumed to be taken up at every collision, which is an upper limit, as any barrier on its way in is left out. On W(110) its bound state already has a bond far longer than in the gas, and so is partly reacted. On SiO₂ the precursor is taken up by reacting (O–H* + Ru(EtCp)(NC₄H₄) → O–Ru(EtCp)* + pyrrole), at about 10^0 s⁻¹. On SiO₂ part of that reaction's way has no calculated top, so the rate may be too high. On SiO₂ that reaction may have an easier way than the one that is given, so the rate may be too low. Its calculated uptake is at least tenfold faster on W(110) by r²SCAN+rVV10 and rev-vdW-DF2, but left undecided between the two by optB88-vdW. It's over 1 s⁻¹ on both by optB88-vdW."}, "run_times": {"about": "Measured hours of all the calculations that this pair draws on, most of which other records share. A card is a GPU.", "programs": ["dft", "dft", "PET-MAD-S 1.6.0", "dft-python", "simple-dftd3 1.7"], "r²SCAN+rVV10": {"core_hours": 926.35}, "rev-vdW-DF2": {"core_hours": 46.61}, "optB88-vdW": {"core_hours": 63.59}, "HSE06-D3(BJ)": {"core_hours": 53.7}, "ωB97M-V": {"core_hours": 298.14, "card_hours": 0.01}, "searches, and other runs": {"core_hours": 291.69, "card_hours": 0.15}}}